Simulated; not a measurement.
{"formula": "Ba7Bi3O2", "space_group": "I4/mmm", "property": "optical response and colour of a metal", "method": {"name": "r²SCAN+rVV10", "program": "dft", "known_error": "In our tests on 21 metals, its reflectance near 633 nm missed the measured one by 4 percentage points in the median, but by 19 to 28 in copper, TiN and AuAl₂, and in an earlier test by 38 in VN."}, "notes": ["The spectrum is that of independent particles, without local fields or spin–orbit coupling. The free electrons' damping isn't calculated, but taken as 0.1 eV. The transitions between bands are smeared by 0.1 eV, and their lifetimes, which would smooth peaks and dips, are left out.", "A reflectance is a flat surface's at normal incidence, and the colour is that of its mirror reflection in daylight. They and ε are means over polarisations. The film is free-standing and has that mean ε, and the sunlight is AM1.5G. The sphere is far smaller than the wavelength, and a value for a range is a mean over photon energy.", "The lowest plasmon is taken as the first energy at which ε₁ rises through zero with an ε₂ under 2, or under 5 if that zero is sharp. The strongest peak of energy loss can lie far higher."], "values": {"unscreened_plasma_energy_of_free_electrons_eV": 1.83, "least_unscreened_plasma_energy_over_polarisations_eV": 1.21, "polarisation_of_plasmon_and_onset": "across c", "lowest_plasmon_eV": 7.62, "interband_onset_eV": null, "reflectance_percent": {"450 nm": 33, "550 nm": 34, "633 nm": 30, "650 nm": 30}, "permittivity_at_633_nm": {"ε1": 10, "ε2": 4.6}, "interband_ε2": {"0.5 eV": 12, "0.75 eV": 5.9, "1 eV": 2.7, "1.25 eV": 1.2, "1.5 eV": 0.95, "2 eV": 4.8, "3 eV": 9.4, "5 eV": 6.7}, "colour_CIELAB": {"L*": 64, "a*": -5, "b*": 0, "C*": 5}, "sunlight_absorbed_by_an_opaque_piece_percent": 70, "daylight_through_a_10_nm_film_percent": 46, "width_of_hyperbolic_range_eV": 0.0, "absorption_of_a_small_sphere_in_water_um2_per_um3": {"400 to 700 nm": 10, "700 to 1350 nm": 4.6}, "mean_interband_ε2_from_800_to_2500_nm": 3.5}, "structure": {"cell": {"a": 5.355, "c": 29.121}, "sites": [["Ba", "2a", 0, 0, 0], ["Ba", "4e", 0, 0, 0.1997], ["Ba", "8g", 0, 0.5, 0.095], ["Bi", "2b", 0, 0, 0.5], ["Bi", "4e", 0, 0, 0.3209], ["O", "4e", 0, 0, 0.0936]], "relaxed_in": "r²SCAN+rVV10", "starting_structure": "a calculated one from the Alexandria database"}, "ground_state": {"method": "r²SCAN+rVV10", "program": "dft", "energy_above_hull_meV_per_atom": 17, "magnetic_order": "none"}, "notes_on_the_results": {"notes": ["The free electrons' plasma energy is 1.83 eV (2.1 across c and 1.2 along c). The plasmon is given for light polarised across c, where the crystal conducts best. That polarisation's ε₁ first rises through zero at 0.98 eV, but with an ε₂ of 2.7 that is too damped to count as a plasmon. With such a loss a zero counts only if its width is under a fifth of its energy, and this one's width is 0.32 eV. The lowest zero that is sharp, or has little loss, is the plasmon at 7.62 eV. By axis, the lowest plasmons are: 7.62 eV (a zero at 0.98 eV is too damped) across c and none under 8 eV (a zero at 0.43 eV is too damped) along c.", "Up to 8 eV, the mean ε₂ of the transitions between bands has a local peak of 10 at 3.8 eV. For light polarised across c, the ε₂ of the transitions between bands is already over 1 at 0.3 eV, the lowest energy that is looked at, so no onset is given. A clear window, in which it stays under 1 just above the plasmon, is looked for only where the plasmon lies under 5 eV.", "At 633 nm, depending on the polarisation, it reflects 29% across c and 32% along c, a contrast of 3 points.", "Between 0.5 and 5 eV, a small sphere of it in water absorbs with its most prominent peak at 0.86 eV, where its cross-section for each volume is 21 μm² per μm³ and ε is −2.8 + 3.3i for the polarisation that absorbs most. By 5 eV that cross-section has risen further, to 64. The sphere's plasmon needs ε₁ near −3.5 and a small ε₂.", "From 4.31 eV to 5.08 eV, ε₁ is negative for one polarisation and positive for another, and that is the widest of several such stretches. But to count as hyperbolic it has to be larger in size than ε₂ in both, and no such range is 0.05 eV wide. Within that stretch it comes nearest at 4.68 eV, where ε is −0.97 + 6.1i across c and 1.6 + 5.1i along c."]}, "run_times": {"this_property": ["r²SCAN+rVV10 single point with independent-particle optics (12 atoms, 128 k-points, 146 empty bands): 80 min on 4 vCPUs (AMD EPYC)."]}}